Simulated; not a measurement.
{"subject": "Segregation of P in place of Sc to the coincidence interface of Al3Sc(111) with N-terminated TiN(111)", "series": ["Guests in place of Sc at the coincidence interface of Al3Sc(111) with N-terminated TiN(111), in which the guest changes", "P in place of Sc at the interfaces of Al3Sc (L12), in which the other material or the faces that meet changes"], "method": "Plane-wave PAW r²SCAN, at a cutoff of 510 eV, with no spin–orbit coupling, zero-point energy or entropy. The periodic cell has 156 sites and one guest for every 0.87 nm² of the interface, 10.0 Å from its images. Its size is fixed, and its second interface, whose atoms are held, is 13.0 Å away across the Al3Sc. The learned potential PET-MAD proposed forms at the interface from 24 starts. r²SCAN relaxed 2 of those forms, mostly the likeliest to be lowest. The perfect crystal, in a cell of 108 sites, was searched likewise. Throughout, the perfect crystal included, the guest replaces one Sc atom. It may prefer another sort of site, which isn't compared here. A guest beside a vacancy wasn't tried, and a large one may lie lower there. Nor was it tried on the sites of the TiN or inside that, where it may lie lower. Relaxations ran to 0.015 eV/Å, looser than the program's default, on 4 k-points with a Gaussian smearing of 0.25 eV. Each energy is a single point on 27 k-points, at a smearing of 0.15 eV, with a search for lower electronic states, extrapolated to no smearing. In those the program solves a few k-points and interpolates to the rest, which isn't its default, and the search's trials take a coarser mesh. The other cells' meshes are about as dense. The other methods are such single points on r²SCAN's lowest structures, scaled to their own volume of Al3Sc: PBEsol (480 eV, lengths × 0.9961) and RPBE (480 eV, lengths × 1.0128). Neighbours are an element's atoms up to 1.25 times as far as its nearest. A Bader charge is left out where the program warned that the basins are ill-defined. A segregation energy is a form's energy less that of the guest's lowest form in the perfect crystal, so a negative one means that the interface binds it. Whether the guest would dissolve or precipitate isn't tested.", "known_errors": "In our tests on 6 cases at interfaces, twice the area moved the lowest segregation energy by 0.04 eV on average (8% of the mean size, and at most 0.11 eV), and the change in the work of separation by 0.07 eV on average (8% of the mean size, and at most 0.18 eV). Harder searches on other potentials found a form over 0.05 eV lower, in the bulk or at the interface, in none of 20 random cases, and on the faces in 4 of 20. None of those tests had a compound wire or SiO2. ", "lab_check": "Too few measurements could be compared to pass or fail our segregation energies at interfaces. Against the only one, a loosely measured enthalpy at Al's interface with Al₂O₃, r²SCAN bound the guest too weakly, by 57% of the measured size.", "clean_interface": {"method": "r²SCAN", "surface_cells_of_wire_and_partner": [1, 4], "angle_between_their_shortest_lattice_vectors_deg": 0.0, "wire_strain_percent": 0, "partner_principal_strains_percent": [-3.4, -3.4], "wire_thickness_A": 13.0, "partner_thickness_A": 8.8, "wire_atoms_in_a_full_layer": 12, "wire_atoms_added_at_the_interface": 0, "wires_outer_layers": [{"atoms": 12, "spacing_from_the_partners_first_layer_A": 1.15}], "pairs_across_the_interface": {"Al-N": {"shortest_A": 1.98, "within_2.3_A": {"pairs_per_nm2": 31.1, "mean_A": 1.98}}, "Al-Ti": {"shortest_A": 2.95, "within_3.37_A": {"pairs_per_nm2": 31.1, "mean_A": 2.96}}, "Sc-N": {"shortest_A": 2.16, "within_2.89_A": {"pairs_per_nm2": 10.4, "mean_A": 2.16}}, "Sc-Ti": {"shortest_A": 3.1, "within_3.96_A": {"pairs_per_nm2": 10.4, "mean_A": 3.1}}}, "work_of_separation_J_m2": 4.72, "work_of_parting_one_layer_within_the_wire_J_m2": 2.67, "found_by": "learned potentials' searches over translations and the number of the wire's formula units, with the lowest forms relaxed in r²SCAN. The orientation and termination were chosen, and the interface was kept sharp."}, "in_the_perfect_crystal": [{"form": "in place of Sc", "r²SCAN": {"site_without_the_guest": {"neighbours": "12 Al at a mean 2.89 Å", "Voronoi_volume_A3": 17.1}, "guest_off_that_site_A": 1.06, "guest_to_neighbours_A": {"Al": [2.38, 2.38, 2.38, 2.38], "Sc": [2.99]}, "guest_Voronoi_volume_A3": 16.3, "largest_move_of_the_host_A": 0.13, "guest_Bader_charge_e": -2.54}}], "at_the_interface": [{"form": "in place of Sc, 2.3 Å from the plane (the roomiest site)", "such_places_per_nm2": 3.46, "r²SCAN": {"site_without_the_guest": {"neighbours": "12 Al at a mean 2.91 Å and 6 N at a mean 4.36 Å", "Voronoi_volume_A3": 17.3}, "guest_off_that_site_A": 0.75, "guest_to_neighbours_A": {"Al": [2.41, 2.42, 2.59, 2.6, 2.73, 2.89, 2.92], "N": [3.19, 3.42, 3.42]}, "guest_Voronoi_volume_A3": 16.3, "largest_move_of_the_host_A": 0.09, "guest_Bader_charge_e": -2.24, "segregation_energy_eV": -0.77}}, {"form": "in place of Sc, 1.6 Å from the plane (the tightest site)", "such_places_per_nm2": 3.46, "r²SCAN": {"site_without_the_guest": {"neighbours": "3 N at a mean 2.16 Å and 9 Al at a mean 2.88 Å", "Voronoi_volume_A3": 13.5}, "guest_off_that_site_A": 1.02, "guest_to_neighbours_A": {"Al": [2.29, 2.29, 2.55, 2.61, 2.62], "N": [2.66, 3.06, 3.06], "Sc": [3.05]}, "guest_Voronoi_volume_A3": 14.6, "largest_move_of_the_host_A": 0.26, "guest_Bader_charge_e": -2.31, "segregation_energy_eV": -0.08}}], "lowest_form": {"segregation_energy_eV": {"r²SCAN": -0.77, "PBEsol": -0.77, "RPBE": -0.65}, "agreement": "The methods agree on the sign. In r²SCAN, PBEsol and RPBE the interface binds the guest. They span 0.12 eV, or 16% of the largest."}, "cohesion": {"method": "The cell is parted between its two materials by 13 Å of vacuum, with a dipole correction, and relaxed. The change in the work of separation is the guest's energy on the faces less that in its lowest form at the interface (Rice and Wang's measure), so a positive one strengthens it and a negative one embrittles it. This is ideal brittle parting, with no plasticity, and it matters only as far as the guest gathers there. r²SCAN relaxed 3 forms on the faces, all but one from the potential. The two materials stay joined at the cell's second interface.", "lab_check": "This sort missed its lab check, of the sign of a guest's effect on adhesion. With the guest in the lowest form that counted on either face, r²SCAN (in some cases r²SCAN+rVV10) had the right sign in 12 of 13 cases where it lowers a measured adhesion, and in 6 of 11 where it raises one (3 of 11 before we found values on oxides' faces unsound, and stopped counting them). With the guest kept on the wire's face those were 9 of 13 and 9 of 11. Most of the measurements are loose, and a bare face can be far more reactive than a real one.", "doubts": ["Some of these results are doubtful; see the notes after them."], "with_the_guest_on_the_face_of_the_wire": {"form": "0.8 Å beyond the outermost plane of the face of Al3Sc, with one Sc site left empty 3.7 Å away", "r²SCAN": {"site_without_the_guest": {"neighbours": "9 Al at a mean 2.88 Å"}, "guest_off_that_site_A": 3.7, "guest_to_neighbours_A": {"Al": [2.33, 2.37, 2.37], "Sc": [3.17, 3.25, 3.25]}, "largest_move_of_the_host_A": 0.66, "change_in_work_function_eV": -0.07, "segregation_energy_eV": -2.22}, "change_in_work_of_separation_eV_per_guest": {"r²SCAN": -1.45, "PBEsol": -0.93, "RPBE": -1.12}, "at_this_coverage": {"r²SCAN": {"J_m2": -0.27, "percent_of_the_clean_work": -5.7}}, "agreement": "The methods agree on the sign. In r²SCAN, PBEsol and RPBE it lowers the work of this parting, which may not be the easiest. They span 0.52 eV, or 36% of the largest."}, "with_the_guest_on_the_face_of_the_other_material": "No form there counted, so there's no value, though that parting may be the easier one.", "notes_on_the_results": {"doubts": ["The clean Al3Sc parts more easily within itself, so this isn't where the joint would break, and its own atoms may also gain by staying on the other face."]}}, "structure": {"about": "The lowest form at the interface, relaxed in r²SCAN, in Å, from the guest outwards. The interface is normal to z.", "cell": [[8.669, 5.005, 0.0], [-8.669, 5.005, 0.0], [2.89, -1.668, 21.847]], "atoms": "P 0.00 0.00 0.00; Al 1.46 0.45 1.87; Al -1.48 0.45 1.86; Al 1.43 2.04 -0.70; Al -1.45 2.04 -0.69; Al -0.01 -2.07 1.78; Al 2.79 -0.39 -0.66; Al -2.81 -0.39 -0.66; N -0.01 1.25 2.93; Al 1.38 -2.83 -0.65; Al -1.40 -2.83 -0.65; Al -0.01 1.23 -3.02; Sc -0.01 2.94 1.61; N 1.39 -1.20 2.88; N -1.41 -1.20 2.88; Al 1.39 -1.20 -2.97; Al -1.42 -1.20 -2.97; Sc 2.90 -2.07 1.63; Sc -2.93 -2.07 1.63; N 2.90 1.29 2.84; N -2.92 1.29 2.84; Ti -0.01 -0.39 4.26; Sc 2.91 1.28 -3.03; Sc -2.93 1.28 -3.02; Al 2.87 3.00 1.81; Al -2.90 3.00 1.81; Al -0.01 4.62 -0.65; N -0.01 -3.74 2.82; Al 4.36 0.41 1.80; Al -4.38 0.42 1.80; Sc -0.01 -3.75 -3.00; Al 4.30 2.08 -0.64; Al -4.33 2.08 -0.64; Ti 1.42 2.12 4.25; Ti -1.45 2.12 4.25; N 1.46 3.80 2.94; Al 1.44 3.77 -3.04; Al -1.47 3.77 -3.04; Ti 2.88 -0.40 4.25; Ti -2.90 -0.40 4.25; Ti 1.44 -2.88 4.23; Ti -1.46 -2.88 4.23; N 4.35 -1.20 2.95; Al 4.32 -1.22 -3.02; N -4.38 -1.20 2.95; Al -4.35 -1.22 -3.02; N 2.87 -3.77 2.94; Al 1.43 0.44 -5.38; Al -1.46 0.44 -5.38; N 1.44 0.45 5.48; N -1.46 0.45 5.48; Al -0.01 -2.06 -5.36; Sc 5.78 -0.41 -0.65; N -0.01 -2.06 5.47; Sc -5.80 -0.41 -0.65; Sc -0.01 2.95 -5.41; N -0.01 2.95 5.47; Ti 4.33 2.12 4.24; Sc 2.88 -2.06 -5.39; Sc -2.91 -2.06 -5.40; N 2.88 -2.06 5.46; N -2.90 -2.06 5.46; N 5.77 1.24 2.94; Al 5.78 1.27 -3.02; Al -5.81 1.27 -3.02; Ti 4.32 -2.89 4.25; Al 2.88 2.95 -5.38; Al -2.90 2.95 -5.38; Ti -0.01 1.28 6.72; N 2.88 2.94 5.48; Al 4.33 0.44 -5.38; Al -4.36 0.44 -5.38; Ti 1.43 -1.22 6.72; Ti -1.45 -1.22 6.72; N 4.32 0.45 5.48; N -4.34 0.45 5.48; Ti 5.77 -0.39 4.27; Ti -5.79 -0.39 4.27; N 1.43 -4.55 5.48; Al 7.17 0.41 1.80; Ti 2.88 1.28 6.73; Al -7.20 0.41 1.81; Ti -2.90 1.28 6.72; Ti -0.01 -3.72 6.72; Sc -0.01 -0.39 -7.76; Ti 1.43 3.78 6.73; N 7.18 -1.21 2.95; N -0.01 -0.39 7.98; Ti 4.32 -1.22 6.72; Ti -4.34 -1.22 6.72; Al 1.42 2.12 -7.75; Al -1.45 2.12 -7.75; Ti 2.88 -3.72 6.72; N 5.77 -2.06 5.48; Al 2.88 -0.40 -7.75; Al -2.90 -0.40 -7.75; N 1.44 2.11 7.97; N -1.46 2.11 7.97; Al 1.44 -2.89 -7.75; Al -1.47 -2.89 -7.75; N 2.88 -0.38 7.97; N -2.90 -0.38 7.97; N 1.43 -2.89 7.97; N -1.45 -2.89 7.97; Ti 5.77 1.28 6.72; Al 7.21 0.44 -5.38; Al -0.01 4.61 -7.75; Al -7.23 0.44 -5.38; N 7.22 0.45 5.48; Al 4.33 2.12 -7.75; Al -4.36 2.12 -7.75; N 4.32 2.11 7.97; Ti 1.43 0.44 9.20; Ti -1.45 0.44 9.20; Ti -0.01 -2.05 9.20; N 4.33 -2.89 7.97; Ti -0.01 2.95 9.17; Ti 8.66 -0.39 4.24; Sc 5.77 -0.39 -7.77; Sc -5.79 -0.39 -7.77; Ti 2.88 -2.06 9.17; Ti -2.90 -2.06 9.17; N 5.77 -0.39 7.98; N -5.79 -0.39 7.98; Ti 7.21 -1.22 6.73; Ti 2.88 2.96 9.20; Ti 4.33 0.44 9.20; Ti -4.35 0.44 9.20; Al -0.01 1.23 -10.21; Ti 1.44 -4.56 9.20; Al 1.39 -1.20 -10.21; Al -1.41 -1.20 -10.21; Sc 2.88 1.28 -10.02; Sc -2.90 1.28 -10.02; N -0.01 1.31 10.50; N 1.46 -1.24 10.50; N -1.49 -1.24 10.50; Al 1.48 3.81 -10.21; Al -1.50 3.81 -10.21; Ti 5.77 -2.05 9.20; N 2.88 1.28 10.64; N -2.90 1.28 10.64; Al -4.39 -1.20 -10.21; N 1.40 3.76 10.50; N -0.01 -3.73 10.64; N 4.29 -1.24 10.50; N -4.32 -1.24 10.50; N 2.88 -3.69 10.50; Ti 7.21 0.44 9.20; Al -4.30 3.81 -10.21; N 8.66 -0.38 7.97; Al 5.77 1.23 -10.21; Al -5.79 1.23 -10.21; N 5.77 1.31 10.50; N 7.24 -1.24 10.50; Sc -8.68 1.28 -10.02"}, "run_times": ["relaxations with the learned potential PET-MAD, which propose the guest's sites, 3 runs (108 to 156 atoms): 86 to 164 s each on 16 vCPUs (AMD EPYC, Intel Xeon).", "r²SCAN relaxation, 11 runs (108 to 156 atoms): 79 to 806 s each on 8 vCPUs (AMD EPYC, AMD EPYC 9755, Intel Xeon).", "r²SCAN single point, with a search for lower electronic states, in the DFT code, 2 runs (108 atoms): 291 to 355 s each on 8 vCPUs (AMD EPYC, Intel Xeon).", "PBEsol stresses of the perfect crystal, for its lattice, in the DFT code (4 atoms): 5 s on 16 vCPUs (AMD EPYC).", "PBEsol single point, with a search for lower electronic states, in the DFT code, 2 runs (108 atoms): 114 to 137 s each on 8 vCPUs (AMD EPYC, Intel Xeon).", "RPBE stresses of the perfect crystal, for its lattice, in the DFT code (4 atoms): 5 s on 16 vCPUs (AMD EPYC).", "RPBE single point, with a search for lower electronic states, in the DFT code, 2 runs (108 atoms): 166 to 231 s each on 8 vCPUs (AMD EPYC, Intel Xeon).", "r²SCAN single point, with a search for lower electronic states, in the DFT code, 5 runs (156 atoms): 457 to 1,335 s each on 16 vCPUs (AMD EPYC, AMD EPYC 9755, Intel Xeon).", "PBEsol single point, with a search for lower electronic states, in the DFT code (156 atoms): 239 s on 16 vCPUs (AMD EPYC).", "PBEsol single point, with a search for lower electronic states, in the DFT code, 2 runs (156 atoms): 19 to 27 s each on one H200.", "RPBE single point, with a search for lower electronic states, in the DFT code (156 atoms): 408 s on 16 vCPUs (Intel Xeon).", "RPBE single point, with a search for lower electronic states, in the DFT code, 2 runs (156 atoms): 25 to 43 s each on one H200.", "r²SCAN single point, with a search for lower electronic states, in the DFT code (156 atoms): 52 s on one H100.", "PBEsol single point, with a search for lower electronic states, in the DFT code, 2 runs (156 atoms): 29 s each on one H100.", "RPBE single point, with a search for lower electronic states, in the DFT code, 2 runs (156 atoms): 26 s each on one H100."]}